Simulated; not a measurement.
{"material": "amorphous SiO₂/largely crystalline HfO₂ with an oxide layer of 75% Ge and 25% Ca", "family": "dipole layers between amorphous silica and largely crystalline hafnia", "design": {"dopant": "Ge", "codopant": "Ca", "share": 25}, "added_cations_1e14_per_cm2": {"Ca": 1.81, "Ge": 5.44}, "method": "Learned potentials made this structure. NEP89 quenched the two films, and PET-MAD relaxed them, and then, with every mass set to 25 u, melted the middle of the stack at 5000 K, held it at 3200 K for 4.5 ps, cooled it to 1400 K in 9 ps and then to 100 K, and relaxed it. r²SCAN at 500 eV (PAW, Γ point, dipole correction) then relaxed it for up to 12 steps, towards 0.12 eV/Å. Atoms tagged 0 stayed where the potentials put them, and those tagged 2 moved as one body. The undoped stacks' and crystalline oxides' values were calculated beforehand in the DFT code, with the same PAW files. A threshold shift is the vacuum step of a blank, which is the same stack with a layer of HfO₂, less this stack's.", "check_against_measurements": "This method missed its check: for six elements, differences between mean shifts were 0.32 V off, where 0.25 was allowed and predicting no change gives 0.44. That supports a large change's direction, and not its size. The other quantities are unchecked. No measured shift was compared for Ca. No measured shift was compared for Ge.", "limits": "There is no silicon channel, gate metal or fixed charge, and the layer was put at the interface by hand. The potentials have no explicit long-range electrostatics. PET-MAD's energies favour large dipoles more than r²SCAN's do, so it probably exaggerates differences between layers. The slab's free faces can set its gap. The melt's height is fixed by an assumed volume for each oxide, which the added thickness mostly repeats.", "note": "This is one small glass. Its step scatters from glass to glass by 0.6 to 1.2 V, depending on the layer, so only the mean of many is a prediction. A state's shares are as the DFT code divides it among the atoms, and another division would give other shares.", "zero_of_the_shifts": "The blank only adds HfO₂ to HfO₂, which should shift nothing, yet its vacuum step lies 0.26 ± 0.05 V from that of the stack with no layer, for an unknown cause. So the zero of these shifts is unsure by about that much, and those from the blank were mostly more negative than the measured ones. This layer's mean shift is negative from the blank and positive from the stack with no layer, so the calculation doesn't show which way it moves a threshold.", "threshold_shift_of_all_cells_V": {"mean": -0.26, "standard_error": 0.087, "cells": 128, "mean_from_the_stack_with_no_layer": 0.005}, "r2SCAN": {"vacuum_step_hafnia_less_silica_eV": -0.323, "slab_gap_eV": 3.928, "highest_filled_state_shares": {"O": 0.95, "Si": 0.0, "Hf": 0.04, "Ge": 0.0, "Ca": 0.0}, "lowest_empty_state_shares": {"O": 0.6, "Si": 0.02, "Hf": 0.17, "Ge": 0.19, "Ca": 0.02}, "threshold_shift_V": -0.451, "largest_force_left_eV_per_angstrom": 0.137, "dopants": {"Ca": {"effective_coordination_number": 4.75, "oxygen_bond_angstrom": 2.377, "share_of_its_oxygens_on_Si": 0.64, "share_of_its_oxygens_on_Hf": 0.45}, "Ge": {"effective_coordination_number": 4.11, "oxygen_bond_angstrom": 1.77, "share_of_its_oxygens_on_Si": 0.05, "share_of_its_oxygens_on_Hf": 0.86}}, "Si_O_Si_bridges": 43, "oxygens_on_one_Si": 10, "O_O_bonds": 0}, "structure_from_the_learned_potentials": {"cell_angstrom": [10.5, 10.5, 29.0], "elements": "O O O O O O Si O O O O Si O Si O O O O O O Si Si O O O Si O O Si Si O O Si O O O Si Si O O O Si O Si O Si O O O O O Si Si Si O O Si Si O Si O Si O Si O O O Si O O O Si O O O Hf O O O Hf Hf Hf O O O Hf Hf O O O O O O O O O O O Hf O O Hf O Hf O Hf O O Hf Hf O O Hf O O Hf Hf Hf O O O O O Hf Hf Hf O O O O O O Hf O O O Hf Hf O O Hf Hf O O Ge O O O Ca Ca O Ge O O O O O Ge O O Ge O O O Ge Ge", "tags": "1000110101101101010001000110101111010011010010111001100011011011001000101211222212112122121222211111122121122121211221122221211112122112111222121111111111111111111111", "positions_angstrom": [[2.221, 3.202, 17.818], [0.661, 9.747, 8.154], [6.392, 0.08, 5.89], [7.056, 6.276, 7.779], [8.991, 1.004, 11.674], [6.699, 4.455, 9.812], [3.548, 4.322, 8.401], [0.533, 0.389, 13.204], [1.014, 5.761, 5.532], [2.395, 8.644, 10.2], [7.421, 9.279, 13.066], [2.032, 4.522, 5.83], [3.775, 6.854, 11.724], [6.489, 9.162, 9.865], [0.21, 8.219, 6.036], [8.488, 1.998, 9.398], [8.786, 9.761, 6.879], [3.712, 5.375, 9.596], [6.623, 9.384, 8.304], [3.448, 2.837, 9.048], [7.683, 5.137, 8.71], [3.745, 8.436, 11.137], [4.848, 4.446, 7.432], [6.923, 8.059, 5.954], [3.56, 4.6, 5.179], [10.361, 5.933, 9.452], [5.093, 4.562, 11.828], [0.083, 6.417, 7.943], [1.696, 9.918, 9.455], [8.781, 2.547, 7.904], [6.536, 6.866, 12.442], [2.495, 4.432, 11.715], [9.938, 5.856, 16.602], [3.944, 9.412, 12.36], [0.452, 0.403, 5.776], [0.612, 2.578, 11.691], [10.4, 6.648, 6.333], [6.131, 1.59, 6.457], [0.621, 4.531, 9.84], [9.132, 7.397, 12.645], [1.228, 3.154, 5.381], [0.932, 4.111, 11.4], [7.602, 1.926, 7.016], [0.953, 1.858, 6.342], [7.659, 8.262, 10.532], [5.069, 4.354, 5.825], [8.783, 5.782, 9.699], [5.039, 8.548, 10.137], [6.646, 2.378, 11.368], [2.431, 1.623, 6.952], [10.278, 2.245, 7.397], [0.124, 1.035, 11.786], [7.753, 1.373, 10.702], [3.51, 1.493, 8.144], [5.62, 2.829, 5.505], [5.017, 1.381, 7.61], [7.649, 7.999, 12.144], [6.59, 4.024, 11.393], [8.871, 6.285, 5.846], [3.761, 5.31, 11.213], [0.821, 0.243, 10.55], [7.275, 6.494, 6.188], [7.731, 4.305, 12.502], [0.024, 6.716, 12.138], [2.263, 4.556, 7.442], [8.531, 4.134, 7.772], [6.711, 0.142, 10.524], [10.399, 9.663, 6.709], [6.222, 5.468, 5.433], [3.064, 0.186, 8.953], [1.26, 7.258, 12.984], [7.186, 9.444, 6.769], [5.622, 5.395, 18.677], [4.02, 10.238, 23.809], [4.085, 0.515, 17.345], [9.18, 7.626, 19.508], [9.257, 2.591, 21.808], [7.517, 7.797, 23.764], [7.522, 10.24, 23.812], [5.768, 3.838, 23.392], [5.991, 3.519, 19.809], [7.519, 1.18, 22.287], [0.856, 6.248, 15.902], [5.717, 9.792, 19.402], [4.018, 2.545, 23.759], [5.274, 1.768, 16.302], [4.023, 6.425, 22.286], [9.27, 0.061, 21.998], [4.062, 6.784, 20.239], [4.017, 4.988, 23.817], [3.936, 7.873, 15.077], [2.263, 2.584, 21.806], [0.523, 4.984, 23.821], [9.265, 7.838, 21.806], [5.772, 0.062, 21.994], [7.538, 1.434, 20.06], [8.889, 5.74, 15.324], [9.503, 2.771, 15.188], [2.043, 2.72, 19.787], [5.314, 8.113, 17.559], [4.317, 3.732, 16.274], [5.772, 9.09, 23.384], [5.766, 2.588, 21.804], [5.366, 6.47, 13.975], [7.518, 4.989, 23.821], [9.445, 2.872, 19.632], [9.466, 1.96, 17.726], [0.513, 2.542, 23.762], [9.267, 3.839, 23.396], [5.727, 7.31, 19.327], [5.771, 5.309, 22.002], [2.861, 9.235, 19.094], [7.52, 6.428, 22.292], [3.818, 3.921, 19.854], [7.15, 0.606, 17.241], [2.273, 9.087, 23.384], [0.524, 6.422, 22.289], [1.996, 7.298, 14.766], [6.234, 4.926, 14.721], [2.279, 7.834, 21.8], [7.512, 2.546, 23.764], [4.027, 7.795, 23.757], [9.271, 5.312, 22.009], [3.796, 4.649, 17.993], [4.019, 1.176, 22.284], [0.737, 2.97, 16.392], [0.477, 6.959, 20.091], [6.468, 7.688, 15.191], [0.51, 1.417, 20.155], [0.528, 7.793, 23.756], [8.449, 9.385, 19.11], [2.271, 5.306, 21.999], [9.27, 9.091, 23.389], [2.718, 6.287, 18.001], [7.861, 4.05, 19.784], [0.521, 10.234, 23.815], [8.001, 4.135, 14.47], [2.331, 7.444, 19.559], [9.168, 0.049, 15.448], [2.268, 0.058, 21.995], [0.519, 1.174, 22.289], [2.269, 3.838, 23.392], [9.404, 7.052, 17.592], [5.772, 7.837, 21.8], [5.256, 8.741, 15.931], [3.544, 5.452, 14.189], [7.121, 2.396, 15.469], [7.512, 6.784, 20.086], [8.593, 8.331, 14.915], [5.519, 0.276, 13.032], [3.751, 1.239, 20.114], [4.077, 10.476, 18.966], [0.296, 7.024, 10.566], [10.494, 5.084, 12.319], [1.809, 3.563, 14.871], [5.629, 2.638, 18.149], [0.829, 8.878, 15.146], [0.409, 0.055, 14.92], [1.221, 1.055, 16.028], [4.418, 2.245, 14.305], [8.521, 1.534, 16.267], [5.471, 10.34, 15.286], [10.126, 4.455, 17.332], [0.53, 3.985, 19.921], [7.246, 0.128, 18.934], [3.525, 3.73, 14.667]]}, "structure_after_r2SCAN": {"cell_angstrom": [10.5, 10.5, 29.0], "elements": "O O O O O O Si O O O O Si O Si O O O O O O Si Si O O O Si O O Si Si O O Si O O O Si Si O O O Si O Si O Si O O O O O Si Si Si O O Si Si O Si O Si O Si O O O Si O O O Si O O O Hf O O O Hf Hf Hf O O O Hf Hf O O O O O O O O O O O Hf O O Hf O Hf O Hf O O Hf Hf O O Hf O O Hf Hf Hf O O O O O Hf Hf Hf O O O O O O Hf O O O Hf Hf O O Hf Hf O O Ge O O O Ca Ca O Ge O O O O O Ge O O Ge O O O Ge Ge", "tags": "1000110101101101010001000110101111010011010010111001100011011011001000101211222212112122121222211111122121122121211221122221211112122112111222121111111111111111111111", "positions_angstrom": [[1.602, 4.085, 17.562], [0.661, 9.747, 8.154], [6.392, 0.08, 5.89], [7.056, 6.276, 7.779], [8.95, 0.976, 11.622], [6.651, 4.421, 9.725], [3.548, 4.322, 8.401], [0.469, 0.569, 13.215], [1.014, 5.761, 5.532], [2.343, 8.747, 10.3], [7.342, 9.51, 12.989], [2.032, 4.522, 5.83], [3.686, 6.848, 11.674], [6.425, 9.224, 9.853], [0.21, 8.219, 6.036], [8.472, 2.02, 9.394], [8.786, 9.761, 6.879], [3.591, 5.419, 9.557], [6.623, 9.384, 8.304], [3.448, 2.837, 9.048], [7.683, 5.137, 8.71], [3.731, 8.436, 11.115], [4.848, 4.446, 7.432], [6.923, 8.059, 5.954], [3.56, 4.6, 5.179], [10.314, 6.059, 9.492], [4.961, 4.497, 11.656], [0.083, 6.417, 7.943], [1.664, 9.987, 9.473], [8.781, 2.547, 7.904], [6.303, 7.152, 12.437], [2.41, 4.5, 11.798], [9.28, 6.299, 16.591], [4.13, 9.198, 12.456], [0.452, 0.403, 5.776], [0.428, 2.731, 11.681], [10.4, 6.648, 6.333], [6.131, 1.59, 6.457], [0.604, 4.692, 9.912], [8.946, 7.491, 12.66], [1.228, 3.154, 5.381], [0.821, 4.265, 11.483], [7.602, 1.926, 7.016], [0.953, 1.858, 6.342], [7.598, 8.368, 10.538], [5.069, 4.354, 5.825], [8.738, 5.828, 9.705], [4.955, 8.61, 10.055], [6.681, 2.443, 11.415], [2.431, 1.623, 6.952], [10.278, 2.245, 7.397], [0.066, 1.154, 11.771], [7.72, 1.408, 10.685], [3.51, 1.493, 8.144], [5.62, 2.829, 5.505], [5.017, 1.381, 7.61], [7.526, 8.152, 12.161], [6.49, 4.08, 11.313], [8.871, 6.285, 5.846], [3.66, 5.3, 11.162], [0.833, 0.394, 10.541], [7.275, 6.494, 6.188], [7.526, 4.622, 12.395], [-0.099, 6.937, 12.197], [2.263, 4.556, 7.442], [8.531, 4.134, 7.772], [6.598, 0.241, 10.463], [10.399, 9.663, 6.709], [6.222, 5.468, 5.433], [3.064, 0.186, 8.953], [1.002, 7.628, 13.125], [7.186, 9.444, 6.769], [5.105, 6.106, 18.355], [3.528, 10.987, 23.52], [3.592, 1.154, 17.075], [8.696, 8.363, 19.303], [8.764, 3.34, 21.518], [7.024, 8.547, 23.474], [7.03, 10.989, 23.523], [5.275, 4.588, 23.102], [5.466, 4.212, 19.504], [7.026, 1.929, 21.997], [0.224, 6.378, 15.83], [5.268, 10.538, 19.172], [3.525, 3.294, 23.47], [4.822, 2.386, 16.069], [3.53, 7.174, 21.996], [8.777, 0.81, 21.709], [3.512, 7.46, 19.912], [3.524, 5.737, 23.528], [3.338, 8.552, 15.045], [1.77, 3.334, 21.517], [0.03, 5.734, 23.532], [8.772, 8.588, 21.517], [5.279, 0.811, 21.705], [7.11, 2.143, 19.796], [8.209, 6.283, 15.343], [9.014, 3.406, 15.013], [1.51, 3.497, 19.521], [4.832, 8.84, 17.393], [3.808, 4.311, 16.194], [5.279, 9.839, 23.095], [5.273, 3.337, 21.514], [4.819, 7.168, 13.79], [7.025, 5.738, 23.532], [8.934, 3.674, 19.278], [8.979, 2.458, 17.506], [0.02, 3.292, 23.473], [8.774, 4.588, 23.107], [5.242, 7.987, 19.099], [5.278, 6.058, 21.712], [2.401, 10.034, 18.911], [7.027, 7.177, 22.002], [3.31, 4.683, 19.504], [6.695, 1.14, 16.949], [1.78, 9.836, 23.095], [0.031, 7.171, 22.0], [1.517, 7.661, 15.022], [5.628, 5.511, 14.458], [1.786, 8.583, 21.51], [7.019, 3.295, 23.475], [3.534, 8.544, 23.468], [8.778, 6.062, 21.72], [3.221, 5.486, 17.706], [3.526, 1.925, 21.995], [0.222, 3.575, 16.149], [0.02, 7.717, 19.804], [5.908, 8.337, 15.016], [0.019, 2.179, 19.839], [0.035, 8.542, 23.467], [8.008, 10.098, 18.848], [1.778, 6.056, 21.71], [8.778, 9.84, 23.1], [2.196, 7.211, 17.516], [7.313, 4.776, 19.576], [0.028, 10.983, 23.526], [7.411, 4.715, 14.372], [1.841, 8.247, 19.245], [8.741, 0.603, 15.205], [1.775, 0.808, 21.706], [0.026, 1.924, 22.0], [1.776, 4.587, 23.102], [8.889, 7.661, 17.41], [5.279, 8.586, 21.51], [4.703, 9.41, 15.763], [3.03, 6.096, 14.321], [6.665, 2.931, 15.214], [7.031, 7.494, 19.827], [8.15, 8.771, 15.053], [5.528, 0.433, 12.875], [3.315, 2.031, 19.835], [3.652, 11.233, 18.732], [0.175, 7.198, 10.595], [10.444, 5.303, 12.368], [1.366, 4.007, 14.617], [5.304, 3.179, 17.911], [0.286, 9.266, 15.33], [0.024, 0.456, 14.926], [0.725, 1.646, 15.933], [4.0, 2.892, 14.159], [8.07, 2.078, 16.037], [5.008, 10.955, 15.035], [9.333, 4.913, 17.391], [0.036, 4.753, 19.752], [6.801, 0.845, 18.679], [3.066, 4.316, 14.554]]}, "run_times": ["melt and quench of 2 cells with the learned potential PET-MAD, 64 runs (166 atoms): 2,285 to 4,811 s each on 4 vCPUs (AMD EPYC, Intel Xeon).", "r²SCAN relaxation, 128 runs (166 atoms): 95 to 694 s each on 16 vCPUs (AMD EPYC, Intel Xeon).", "HSE06 single point, 4 runs (166 atoms): 393 to 558 s each on 16 vCPUs (AMD EPYC)."]}